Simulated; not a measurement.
{"formula": "GaVO3", "space_group": "P6_3/mmc", "property": "surface energy and band edges", "of": {"face": "(0 0 0 1)", "terminations": ["O, with V at 0.93 Å beneath it as cut", "GaO, with O at 1.97 Å beneath it as cut"]}, "method": {"name": "r²SCAN+U (U = 1 eV on V) on a slab", "program": "dft"}, "notes": ["The cut breaks 11.2 Ga–O (1.97 Å) bonds per nm², for the two new faces together.", "The slab's two sides differ, so its energy and stress are their means, and any pair of numbers is in the order of the terminations.", "With a U, the d or f electrons at a face may have several states, and no other was sought.", "The slab is bare and stoichiometric. A learned potential (PET-OMat) chose its cut.", "The remaining notes are on the crystal's structure and ground state.", "In our tests on oxides, the gap in r²SCAN with a U missed measured ones by 0.5 eV on average, and was about as often too wide as too narrow.", "r²SCAN+U can choose the wrong magnetic order, or give one to a crystal that really has none."], "caution": "Some of these results are doubtful; see the notes after them.", "structure": {"cell": {"a": 3.212, "c": 11.615}, "sites": [["Ga", "2c", "1/3", "2/3", 0.25], ["V", "2a", 0, 0, 0], ["O", "2b", 0, 0, 0.25], ["O", "4f", "1/3", "2/3", 0.0805]], "relaxed_in": "r²SCAN+U (U = 1 eV on V)", "starting_structure": "a calculated one from the Alexandria database", "slab": {"atoms": 40, "thickness_A": 23.2, "surface_cell": {"a": 3.21, "b": 5.56, "gamma": 90.0}}}, "values": {"mean_surface_energy_J_per_m2": null, "ionisation_energy_eV": null, "electron_affinity_eV": null}, "ground_state": {"method": "r²SCAN+U", "program": "dft", "energy_above_hull_meV_per_atom": 63, "magnetic_order": "ferromagnetic", "kind_of_order_is_decided_in_this_method": false}, "notes_on_the_results": {"notes": ["As cut, the slab has an electric field inside, from a polar cut or from charge that passes between its sides, and it wasn't relaxed. Another termination of this face needn't have one. Such a field tilts a slab's levels, and makes its energy depend on its thickness. So its figures are unreliable, and none is given as a value.", "The remaining notes are on the crystal's structure and ground state.", "The crystal lies 63 meV per atom above another structure of this formula, one from our own calculations in space group C2/c.", "The magnetic order is undecided, since the lowest states are too close to rank with confidence.", "The gap depends on the order: in r²SCAN+U and on the same k-points, another state, with opposed spins and no net moment, has a gap that is 0.09 eV wider."], "on_the_method": {"known_error": "None applies, since it gives no value."}}, "run_times": {"this_property": ["The learned potential PET-OMat, first guess at the structure, which DFT may not use (10 atoms): 16 s on 4 vCPUs (AMD EPYC).", "The learned potential PET-OMat, screening and relaxations of candidate slabs, 4 runs: from 1.8 min (at most 96 atoms, 1 face) to 5.8 min (at most 200 atoms, 1 face) on 16 vCPUs, summing to 14 min.", "r²SCAN+U single point, 11 runs (spin-polarised): from 43 s (20 atoms, 28 k-points, cell with vacuum) to 16 min (40 atoms, 170 k-points, cell with vacuum) on 16 vCPUs (Intel Xeon), summing to 44 min.", "r²SCAN+U single point, 4 runs (20 atoms, spin-polarised): from 28 s (84 k-points) to 55 s (12 k-points, cell with vacuum) on 4 vCPUs (Intel Xeon), summing to 2.8 min.", "r²SCAN+U single point (120 atoms, 45 k-points, spin-polarised, cell with vacuum): 24 min on 32 vCPUs (Intel Xeon).", "r²SCAN+U relaxation in a fixed cell, 8 runs (spin-polarised): from 47 s (20 atoms, 15 k-points, cell with vacuum, 8 steps) to 10 min (120 atoms, 6 k-points, cell with vacuum, 6 steps) on 16 vCPUs (Intel Xeon), summing to 29 min.", "r²SCAN+U single point with band energies, 2 runs (spin-polarised, cell with vacuum): 3.8 min (40 atoms, 28 k-points, bands at 53 k-points) and 6.2 min (120 atoms, 8 k-points, bands at 17 k-points) on 16 vCPUs (Intel Xeon).", "r²SCAN+U single point with band energies (10 atoms, 98 k-points, bands at 1 k-point, spin-polarised): 9 s on 4 vCPUs (Intel Xeon).", "HSE06 single point with band energies (10 atoms, 98 k-points, bands at 3 k-points, spin-polarised): 19 s on 16 vCPUs (Intel Xeon).", "HSE06 single point (80 atoms, 4 k-points, spin-polarised, cell with vacuum): 1.7 h on 32 vCPUs (Intel Xeon).", "HSE06 single point (20 atoms, 12 k-points, spin-polarised, cell with vacuum): 15 min on 16 vCPUs (Intel Xeon).", "Together these used 97 vCPU-hours.", "These runs were for 5 cuts of its faces together."]}}